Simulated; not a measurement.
{"formula": "MgPt6Bi", "space_group": "P4/mmm", "property": "electric field gradients and quadrupole couplings", "method": {"name": "r²SCAN", "program": "dft", "known_error": "These runs use's own PAW data, which differ from the ground state's."}, "notes": ["Spin–orbit coupling is left out, which can move the gradients at and beside Pt and Bi. In our tests it moved some heavy elements' by next to nothing, and Bi's in Bi₂Se₃ by over half."], "caution": "Some of these results are doubtful; see the notes after them.", "structure": {"cell": {"a": 4.011, "c": 8.12}, "sites": [["Mg", "1a", 0, 0, 0], ["Pt", "1c", 0.5, 0.5, 0], ["Pt", "1d", 0.5, 0.5, 0.5], ["Pt", "4i", 0, 0.5, 0.2347], ["Bi", "1b", 0, 0, 0.5]], "relaxed_in": "r²SCAN", "starting_structure": "a calculated one from the Alexandria database"}, "values": {"sites": {"Mg": {"Vzz_1e21_V_per_m2": -0.13, "asymmetry": 0.0, "isotope": "25Mg", "quadrupole_coupling_size_MHz": 0.625, "highest_NQR_line_MHz": 0.188}, "Pt1": {"Vzz_1e21_V_per_m2": -3.45, "asymmetry": 0.0}, "Pt2": {"Vzz_1e21_V_per_m2": -22.7, "asymmetry": 0.0}, "Pt3": {"Vzz_1e21_V_per_m2": -12.4, "asymmetry": 0.1}, "Bi": {"Vzz_1e21_V_per_m2": 11.2, "asymmetry": 0.0, "Vzz_axis": "along c", "isotope": "209Bi", "quadrupole_coupling_size_MHz": 114, "highest_NQR_line_MHz": 19.0}}}, "ground_state": {"method": "r²SCAN", "program": "dft", "energy_above_hull_meV_per_atom": 43, "magnetic_order": "none"}, "notes_on_the_results": {"notes": ["The gradients are for atoms at rest. Vzz is the tensor's principal value of largest size. A coupling is the size of eQVzz/h, for the isotope's tabulated quadrupole moment Q (Stone, IAEA, INDC(NDS)-0833, 2021, and for Bi arXiv:2503.19488). A site's number counts its element's sites in the structure's order.", "By Löwdin's projections in the DFT code, Bi's p orbital along the axis of Vzz holds 0.98 electrons, and the two across it 0.99 each on average. These counts move charge from anions to cations, so they compare only between sites with like neighbours, and to about 0.03 electron. In our tests an imbalance of under 0.2 electron followed the gradient poorly.", "The gradient at Pt1, Pt2 and Pt3 is what is left of large parts that cancel.", "At Mg, Pt1, Pt2 and Pt3, a coarser mesh of k-points may change the gradient by up to a quarter, or by 0.04 × 10²¹ V/m² where it is small.", "We haven't compared a gradient at Pt1, Pt2 and Pt3 with measurement, so the known error doesn't cover it."]}, "run_times": {"this_property": ["r²SCAN single point with electric field gradients (8 atoms, 2,800 k-points): 88 s on 4 vCPUs (Intel Xeon).", "r²SCAN single point with electric field gradients on a coarser k-mesh as a check (8 atoms, 1,440 k-points): 62 s on 4 vCPUs (Intel Xeon).", "r²SCAN single point (8 atoms, 648 k-points): 20 s on 4 vCPUs (AMD EPYC).", "Together these used 11 vCPU-minutes."]}}